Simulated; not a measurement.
{"step": "C2H4* → 2 CH2*", "face": "Mo(321)", "about": "Part of a network of reactions for the thermal atomic layer deposition of Mo on itself. The slab was cut from the crystal at rev-vdW-DF2's lattice (a = 3.149 Å), and is 8.2 Å thick, with its lowest 45% of atoms held. It has narrow (110) terraces, between close-packed steps. In rev-vdW-DF2's tests of this slab with Cl, CO and an adatom, a finer k-mesh than the energies' moved an energy of adsorption by up to 0.02 eV (0.9%), a wider cell (where the site was the same) by 0.010 eV (0.5%), and more held layers by 0.007 eV (0.4%), where the percentages are of those energies' mean size.", "method": "Plane-wave PAW DFT in our DFT code. rev-vdW-DF2 made the structures and vibrations, from starts that learned potentials proposed, and r²SCAN+rVV10, optB88-vdW and RPBE are single points on those structures. optB88-vdW is close kin to rev-vdW-DF2, so their agreement shows little, and RPBE has no dispersion, so it binds large fragments too weakly. A star marks what is adsorbed. Each fragment is alone in its cell on a clean face, where a film that grows is crowded and rough. Energies are electronic, with no zero-point energy unless they say so. The slab is Mo66, with its lowest 30 atoms held, in a cell of 1.11 nm² by 25 Å, with a dipole correction. Its k-mesh is 2×2 shifted for structures and 3×3 for energies, which are extrapolated from a Gaussian smearing of 0.2 eV. Each energy had a search for lower electronic states. rev-vdW-DF2's also tested for a magnet, and the other methods have spin only where it found one. Wavenumbers are with the slab held still, so by the reduced mass the stretch of a bond to one of its atoms is too low, by up to about half where that atom is much the lighter. Reactants and products are each at their lowest found, and apart, from runs that aren't among those timed here. Free molecules and solids were relaxed in rev-vdW-DF2 too, in cells and meshes of their own, and each method has one cutoff for them and the slab. Atoms count as bonded within 1.22 times the sum of their covalent radii plus 0.1 Å, and hollows of different stacking aren't told apart.", "search": "The learned potential PET-MAD began 18 scans and 40 guesses with the bonds half made, and refined the lowest, which it also tried at 24 other places. Another learned potential climbed from 32 copies of the lowest tops. DFT tried 2 of the lowest paths, and a lower one may exist. Moves between sites and conformers are taken to be faster than the step. One calculator jumped between all these structures, which is the likely cause of any warning on its trajectory's energy.", "known_errors": ["Against 15 barriers of small molecules on Ru, Rh, Ir and NiAl, derived from measurements (three are those of functionals that match molecular beams, one of them RPBE), the mean absolute error was 0.41 eV (46% of the mean size) in rev-vdW-DF2, 0.50 (55%) in r²SCAN+rVV10, 0.35 (39%) in optB88-vdW and 0.16 (18%) in RPBE. On average rev-vdW-DF2 put the 7 from the gas 0.56 eV (77%) too low, the 5 splittings on the surface 0.29 eV (31%) too low and the 3 recombinations 0.28 eV (22%) too high. In rev-vdW-DF2, 29 differences between them of over 0.2 eV (0.87 on average) were 58% off, and 86% had the right sign. So rev-vdW-DF2 missed our pass mark (0.2 eV and 25%, with differences under 50% off and 85% right in sign). RPBE met it. Trends between faces are barely tested. No measured case had a halogen, a precursor or a large ligand, or was on Mo or a silicide.", "A random 162 steps were searched again on PET-MAD alone, about three times as hard and from another seed. In rev-vdW-DF2 its top was over 0.1 eV lower (about 14% of a typical barrier) in 24, and that much higher in 11. Only 10 of the lower ones were converged saddles that lead to the products, and those were at most 0.5 eV lower.", "As a test of the program alone, VASP made r²SCAN+rVV10 single points on the same structures for 1099 steps of smaller fragments without spin. Its barriers differed from our DFT code's by a mean 0.004 eV (0.6% of their mean size), and by at most 0.03."], "outcome": "The top is a saddle that was converged on DFT's forces, with a negative curvature along its mode. DFT relaxations from its two sides gave the structures before and after it. Those could stop at 0.05 eV/Å, so either may be a shelf and no true minimum.", "top_above_the_reactants_eV": {"rev-vdW-DF2": 0.85, "r²SCAN+rVV10": 0.86, "optB88-vdW": 0.8, "RPBE": 0.82, "range": "0.06 eV, 7% of their mean size (0.06 eV without RPBE)"}, "top_above_the_free_molecule_eV": {"rev-vdW-DF2": -0.97, "r²SCAN+rVV10": -1.23, "optB88-vdW": -0.81, "RPBE": 0.03, "range": "1.26 eV, 166% of their mean size (0.42 eV without RPBE)", "signs": "too near zero to tell"}, "reaction_energy_eV": {"rev-vdW-DF2": 0.11, "r²SCAN+rVV10": -0.01, "optB88-vdW": 0.07, "RPBE": -0.12, "range": "0.23 eV, of values near zero (0.12 eV without RPBE)", "signs": "differ, but only by RPBE's"}, "rates": {"about": "By transition-state theory, at kT/h over the highest in free energy of the top and the two sides, with no tunnelling, diffusion or count of equivalent paths. Where two fragments meet, a constant is per site, and is to be multiplied by both coverages. The adsorbate's atoms vibrate harmonically on a rigid slab, with imaginary modes and those under 50 cm⁻¹ raised to that, which understates the entropy of what is loosely bound.", "°C": [200, 300, 400], "forward": {"rev-vdW-DF2_zero_point_change_to_the_top_eV": -0.14, "rev-vdW-DF2_prefactor_over_the_top_at_300_°C_per_s": "2.4e+13", "log10_rate_constant_per_s": {"rev-vdW-DF2": [5.7, 7.1, 8.2], "r²SCAN+rVV10": [5.6, 7.0, 8.1], "optB88-vdW": [6.2, 7.6, 8.6], "RPBE": [6.0, 7.4, 8.4], "range": [0.6, 0.6, 0.5], "range_without_RPBE": [0.6, 0.6, 0.5]}}, "backward": {"rev-vdW-DF2_zero_point_change_to_the_top_eV": 0.02, "rev-vdW-DF2_prefactor_over_the_top_at_300_°C_per_s": "2.5e+12", "log10_rate_constant_per_s": {"rev-vdW-DF2": [4.4, 5.8, 6.7], "r²SCAN+rVV10": [3.0, 4.6, 5.8], "optB88-vdW": [4.4, 5.8, 6.8], "RPBE": [2.2, 4.0, 5.2], "range": [2.2, 1.8, 1.6], "range_without_RPBE": [1.4, 1.2, 1.0]}}, "from_the_gas": {"about": "Of an ideal gas that is trapped at every collision, and then either leaves or takes this step, on 15 sites a nm².", "collisions_per_site_and_s_at_10_Pa": [15000.0, 14000.0, 13000.0], "log10_chance_per_collision": {"rev-vdW-DF2": [0.0, 0.0, 0.0], "r²SCAN+rVV10": [0.0, 0.0, 0.0], "optB88-vdW": [0.0, 0.0, 0.0], "RPBE": [-2.5, -2.6, -2.7], "range": [2.5, 2.6, 2.7], "range_without_RPBE": [0.0, 0.0, 0.0]}}}, "in_rev-vdW-DF2": {"apart": {"C2H4*": "C to 3 Mo (×2); H to 1 Mo (×3)", "CH2*": "C to 3 Mo; H to 1 Mo"}, "along_the_path": {"before": {"eV_against_the_top_on_the_structures_mesh": -0.87, "parting_C1–C4_Å": 1.52, "bonded": "C to 3 Mo (×2); H to 1 Mo (×3)"}, "top": {"eV_against_the_top_on_the_structures_mesh": 0.0, "parting_C1–C4_Å": 2.66, "bonded": "C to 2 Mo; H to 1 Mo (×2); C to 3 Mo"}, "after": {"eV_against_the_top_on_the_structures_mesh": -0.62, "parting_C1–C4_Å": 3.42, "bonded": "C to 2 Mo; C to 3 Mo; H to 1 Mo"}}, "at_the_top": {"bonds_to_the_slab_Å": {"C1–Mo(s)": [2.08, 2.15], "H3–Mo(s)": [2.03], "C4–Mo(s)": [2.14, 2.16, 2.26], "H6–Mo(s)": [2.1]}, "own_bonds_Å": {"C1–H2": 1.1, "C1–H3": 1.14, "C4–H5": 1.11, "C4–H6": 1.14}, "bader_charge_e": -1.39, "bader_charges_e": {"C1": -0.73, "H2": 0.07, "H3": -0.0, "C4": -0.79, "H5": 0.05, "H6": 0.01}, "work_function_eV": {"clean": 4.45, "with_it": 4.27}, "d_band_centre_of_the_bonded_atoms_when_clean_eV": -0.19, "largest_move_of_a_slab_atom_Å": 0.22, "wavenumbers_cm-1": "106i 275 316 335 349 373 461 494 540 553 676 709 1277 1387 2551 2570 2927 2951", "structure_Å": "C1 0.00 0.00 1.28; H2 -0.15 0.80 2.04; H3 0.89 -0.59 1.70; C4 1.71 1.88 0.50; H5 2.20 1.23 1.25; H6 1.18 2.67 1.13; Mo(s) -1.67 0.23 0.07; Mo(s) 0.49 -1.67 0.03; Mo(s) 0.50 1.09 -1.23; Mo(s) 1.51 3.65 -0.70; Mo(s) 3.47 1.64 -0.73"}}, "notes": ["No barrier was sought between the gas and its adsorbed state."], "run_times": ["a search for a fragment's poses with the learned potential PET-MAD (72 atoms): 157 s on 16 vCPUs (Intel Xeon).", "a search for a step's saddles with the learned potential PET-MAD (72 atoms): 686 s on 16 vCPUs (Intel Xeon).", "rev-vdW-DF2 search for a saddle and its ends in our DFT code, with the learned potential PET-MAD choosing the steps, 2 runs (72 atoms): 770 to 935 s each on 16 vCPUs (Intel Xeon).", "rev-vdW-DF2 relaxation of a slab in our DFT code (66 atoms): 29 s on 16 vCPUs (AMD EPYC).", "rev-vdW-DF2 single point on a slab in our DFT code, with a search for lower electronic states, 3 runs (66 to 72 atoms): 16 to 867 s each on 16 vCPUs (AMD EPYC, Intel Xeon).", "r²SCAN+rVV10 single point on a slab in our DFT code, with a search for lower electronic states, 2 runs (66 to 72 atoms): 117 to 172 s each on 16 vCPUs (AMD EPYC).", "optB88-vdW single point on a slab in our DFT code, with a search for lower electronic states, 2 runs (66 to 72 atoms): 36 to 52 s each on 16 vCPUs (AMD EPYC).", "RPBE single point on a slab in our DFT code, with a search for lower electronic states, 2 runs (66 to 72 atoms): 34 to 65 s each on 16 vCPUs (AMD EPYC).", "searches for saddles and their ends with a learned potential, and not DFT (72 atoms): 17 s on one shared H100.", "rev-vdW-DF2 force constants of an adsorbate by finite differences in our DFT code (72 atoms): 503 s on 16 vCPUs (AMD EPYC)."]}